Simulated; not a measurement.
{"stack_from_the_bottom_up": "Ti(0001) | Si-terminated CoSi2(111)", "subject": "The electrical resistance and the adhesion of a clean, sharp join of two conductors, as at the floor of a via in a chip's wiring.", "series": ["Sharp joins with Ti(0001) (what changes is the other conductor, and with it the match of the lattices)", "Sharp joins with Si-terminated CoSi2(111) (what changes is the other conductor, and with it the match of the lattices)"], "method": {"structure": "Plane-wave PAW r²SCAN in our DFT code, at 0 K, with a smooth cutoff centred on 510 eV and no spin–orbit coupling. The slab has 144 atoms and 88 Å², with vacuum beyond it and a dipole correction. Its crystals share one plane lattice, at which each bulk was relaxed along the normal. Each lead's outer planes keep that bulk's spacing, and the upper ones move as one block. The rest was relaxed with 12 k-points in the plane and 0.2 eV of Gaussian smearing, with spin. The candidate forms were ranked without spin, and only the lowest few were tried with it.", "search": "The learned potentials PET-MAD-XS and PET-MAD proposed forms, in 360 relaxations and short anneals. Those varied each crystal's translation and twin, and the number of each lead's atoms at its face (by whole formula units), which come from or go to its bulk. 2 of 2 independent searches ended within 0.01 J/m² of PET-MAD's lowest. r²SCAN relaxed 6 forms, and the lowest that kept both leads' crystals whole is given. The faces, their terminations and orientation, and the repeat were chosen, and not searched. The interfaces were kept sharp, so mixing and reaction weren't tried.", "resistance": "Landauer transmission at zero bias between two semi-infinite perfect crystals, from plane-wave PAW DFT in our DFT code, in r²SCAN, PBEsol and LDA, all on one structure. The junction's potential comes from a slab of 267 atoms, with about 15 Å or more of each crystal, k-points that span 38 Å or more, a Gaussian smearing of 0.1 eV and no search for lower electronic states. Each crystal's potential comes from a bulk run of its own. The plane waves fade out smoothly around 510 eV in r²SCAN, 390 eV in PBEsol and 510 eV in LDA. The conductance per area, G, is averaged over the electrons' energies at 300 K, with the atoms at rest, and is summed over 74 inequivalent k-points in r²SCAN, on a fixed mesh of 12×12. With G₁ and G₂ the perfect crystals' ballistic conductances, the specific resistance is 1/G − (1/G₁ + 1/G₂)/2, a formula that takes the arriving electrons' directions to be randomised. G is both spins' sum, as if they mixed freely in the crystals. 1 fΩ m² is 10⁻¹⁵ Ω m².", "adhesion": "The work of adhesion parts two materials. A bare lead is left with a perfect, pure face, for which any atoms come from or go to its bulk. Each half keeps the stack's plane lattice, and was shaken and relaxed by r²SCAN, with no search for reconstructions. The energies are single points with 22 k-points and 0.15 eV of smearing, extrapolated to none, each with a search for lower electronic states, which tries other magnetic orders in r²SCAN only. PBEsol and RPBE use r²SCAN's structures, scaled evenly to their own mean volume of the two leads."}, "checks_and_errors": {"resistance": "This method missed its lab check. On sharp joins of 27 pairs of elemental metals, the main method differed from the resistances measured in cold, mostly sputtered multilayers by a factor of 1.8 on average, with 16 too high, and several off by over threefold. A magnet counted by a quarter of the sum of its two spins' resistances. Without the 4 pairs that mix most in those samples the mean factor was 1.6. Where two pairs' measurements differ by over 75%, it ordered them rightly 83% of the time. Through a layer of h-BN it was many orders of magnitude under the one measurement, whose transferred sheet may not have been in clean contact. We found no usable measurement for a conducting liner, a residue or a compound's join. As a second code, SIESTA with TBtrans repeated 88 of our smaller junctions in PBEsol, on the same structures and by the same formula. Of those, 53 had a liner or residue, and 81 were drawn at random. It gave no result on 2 more. It hadn't finished 2 more. Our DFT code's whole resistance differed from SIESTA's by a median 1.9%, and by at most 17%.", "adhesion": "Works of adhesion missed our lab check, on 12 similar pairs, nearly all with Cu. Clean cells at 0 K differed from the measurements, most of which were made hot, by 99% of their size on average (10 too high).", "our_tests_of_these_stacks": "In 12 stacks, longer leads with refined k-points moved the resistance by under 4%, but by 9% through graphene. In eight, denser k-points moved the work by under 1%. Relaxing 4 Å more of each lead moved the work by up to 3%, and the resistance by up to 4% in six joins and by 5, 9 and 21% through three crystalline films. In 12 joins drawn at random, a search of twice the effort from another seed found a form over 0.01 J/m² lower once, by 0.02 J/m². Another orientation can change both values far more. ", "limits": "A real join is often rough, mixed or contaminated. A small repeat has no widely spaced misfit dislocations, and fixes the crystals' orientation and strain."}, "layers_in_r²SCAN": {"lower Ti": {"crystal": "hcp", "surface_cells": 12, "principal_strains_in_the_plane_percent": [-1.1, -1.1], "strain_along_the_normal_percent": 0.9}, "upper CoSi2": {"crystal": "fluorite", "surface_cells": 7, "principal_strains_in_the_plane_percent": [1.1, 1.1], "strain_along_the_normal_percent": -0.8, "least_angle_between_its_closest_rows_and_those_of_the_crystal_below_deg": 11}, "atoms_added_to_the_lower_and_the_upper_lead's_perfect_face": [0, 0]}, "resistance": {"by_method": {"r²SCAN": {"specific_resistance_fOhm_m2": 4.28, "conductance_per_fOhm_m2": 0.1774, "perfect_crystal's_ballistic_conductance_per_fOhm_m2": {"lower Ti": 0.676, "upper CoSi2": 0.806}, "percent_of_channels_reflected": {"lower Ti": 73.8, "upper CoSi2": 78.0}, "percent_that_must_reflect_for_want_of_a_channel_at_the_same_wavevector_of_this_cell": {"lower Ti": 4.0, "upper CoSi2": 19.0}, "specific_resistance_by_spin_fOhm_m2": {"up": 11.6, "down": 6.61}, "change_in_the_resistance_on_every_other_k_point_percent": 1.0}, "PBEsol": {"specific_resistance_fOhm_m2": 2.62, "conductance_per_fOhm_m2": 0.2542, "perfect_crystal's_ballistic_conductance_per_fOhm_m2": {"lower Ti": 0.715, "upper CoSi2": 0.817}, "percent_of_channels_reflected": {"lower Ti": 64.4, "upper CoSi2": 68.9}, "percent_that_must_reflect_for_want_of_a_channel_at_the_same_wavevector_of_this_cell": {"lower Ti": 5.0, "upper CoSi2": 17.0}, "specific_resistance_by_spin_fOhm_m2": {"up": 5.24, "down": 5.22}, "change_in_the_resistance_on_every_other_k_point_percent": -0.4}, "LDA": {"specific_resistance_fOhm_m2": 2.63, "conductance_per_fOhm_m2": 0.2544, "perfect_crystal's_ballistic_conductance_per_fOhm_m2": {"lower Ti": 0.726, "upper CoSi2": 0.821}, "percent_of_channels_reflected": {"lower Ti": 64.9, "upper CoSi2": 69.0}, "percent_that_must_reflect_for_want_of_a_channel_at_the_same_wavevector_of_this_cell": {"lower Ti": 6.0, "upper CoSi2": 17.0}, "specific_resistance_by_spin_fOhm_m2": {"up": 5.25, "down": 5.25}, "change_in_the_resistance_on_every_other_k_point_percent": -1.0}}, "range_across_methods_as_percent_of_their_mean": 52.1, "what_it_adds_to_a_via_of_10_by_10_nm_in_r²SCAN_ohm": 42.8, "specific_resistance_if_the_join_scattered_every_electron_at_random_from_r²SCAN's_leads_fOhm_m2": 1.36, "spin": "r²SCAN's resistance is with spin, and with moments of up to 1.0 μB at or near the join. Without spin the same structure has 2.74 fΩ m² (36% less). PBEsol and LDA lost those moments, which may be an artefact of r²SCAN, so the value without spin is the one to compare across methods.", "r²SCAN_without_spin": {"specific_resistance_fOhm_m2": 2.74, "conductance_per_fOhm_m2": 0.244, "perfect_crystal's_ballistic_conductance_per_fOhm_m2": {"lower Ti": 0.676, "upper CoSi2": 0.806}, "percent_of_channels_reflected": {"lower Ti": 63.9, "upper CoSi2": 69.7}, "percent_that_must_reflect_for_want_of_a_channel_at_the_same_wavevector_of_this_cell": {"lower Ti": 4.0, "upper CoSi2": 19.0}, "change_in_the_resistance_on_every_other_k_point_percent": 0.7, "doubts": ["Some of these results are doubtful; see the notes after them."], "notes_on_the_results": {"doubts": ["In r²SCAN: a crystal's potential in the slab strays from its bulk's by over 0.15 eV somewhere, so the slab may be too short."]}}}, "adhesion": {"lower Ti | upper CoSi2": {"work_of_adhesion_J_m2": {"r²SCAN": 3.83, "PBEsol": 4.1, "RPBE": 3.25}, "work_functions_of_the_parted_faces_in_r²SCAN_eV": {"lower half": 4.04, "upper half": 5.14}}}, "other_low_forms": [{"r²SCAN_energy_over_the_given_form_J_m2": 0.031, "atoms_added_to_the_lower_and_the_upper_lead's_perfect_face": [-2, 0], "r²SCAN_specific_resistance_fOhm_m2": 2.84, "doubts": ["Some of these results are doubtful; see the notes after them."], "notes_on_the_results": {"doubts": ["In r²SCAN: a crystal's potential in the slab strays from its bulk's by over 0.15 eV somewhere, so the slab may be too short."]}}], "with_copper_for_comparison": {"Ti(0001) | Cu(111)": {"specific_resistance_fOhm_m2": {"r²SCAN": 4.8, "PBEsol": 4.22, "LAK": 5.12}, "work_of_adhesion_J_m2": {"r²SCAN": 3.36, "PBEsol": 3.66, "RPBE": 2.77}}, "Cu(111) | Si-terminated CoSi2(111)": {"specific_resistance_fOhm_m2": {"r²SCAN": 1.72, "PBEsol": 1.65, "LAK": 1.78}, "work_of_adhesion_J_m2": {"r²SCAN": 2.65, "PBEsol": 2.8, "RPBE": 1.95}}}, "bonds_and_charges_in_r²SCAN": {"lower Ti | upper CoSi2": {"spacing_of_the_two_first_layers_A": 1.81, "their_ranges_of_heights_A": [1.38, 0.11], "pairs_of_the_two_materials": {"Ti-Si": {"shortest_A": 2.49, "within_3.07_A": {"per_nm2": 36.5, "mean_A": 2.7}}, "Ti-Co": {"shortest_A": 2.59, "within_3.3_A": {"per_nm2": 21.7, "mean_A": 2.84}}}, "atoms_at_the_interface": {"lower Ti": {"Ti": {"atoms": 12, "mean_hirshfeld_moment_muB": 0.42}}, "upper CoSi2": {"Si": {"atoms": 7, "mean_hirshfeld_moment_muB": 0.03}}}}, "the leads' deeper relaxed planes": {"lower Ti": {"Ti": {"atoms": 24, "mean_hirshfeld_moment_muB": -0.05}}, "upper CoSi2": {"Si": {"atoms": 21, "mean_hirshfeld_moment_muB": 0.0}, "Co": {"atoms": 7, "mean_hirshfeld_moment_muB": 0.0}}}}, "notes": ["In r²SCAN, PBEsol and LDA: a crystal's potential in the slab strays from its bulk's by over 0.15 eV somewhere, so the slab may be too short.", "In PBEsol and LDA: some or all of the moments that the run started with faded.", "The largest moment between the leads is 1.0 μB in r²SCAN, 0.0 μB in PBEsol and 0.0 μB in LDA.", "r²SCAN found moments of up to 1.5 μB in the stack and 1.5 μB in the lower half, counting the slab's far faces.", "PBEsol found moments of up to 0.8 μB in the stack and 0.8 μB in the lower half, counting the slab's far faces.", "RPBE found moments of up to 1.2 μB in the stack and 1.1 μB in the lower half, counting the slab's far faces."], "structure": {"about": "The relaxed slab. Its first 24 atoms and its next 42 are perfect crystal, which the lower and the upper lead continue.", "cell_A": [[10.057, 0.0, 0.0], [-5.0285, 8.7097, 0.0], [0.0, 0.0, 36.0]], "atoms_A": [["Ti", 0.0, 0.0, 8.839], ["Ti", 0.0, 2.903, 8.839], ["Ti", 0.0, 5.806, 8.839], ["Ti", 5.029, 0.0, 8.839], ["Ti", 5.029, 2.903, 8.839], ["Ti", 5.029, 5.806, 8.839], ["Ti", -2.514, 7.258, 8.839], ["Ti", 2.514, 1.452, 8.839], ["Ti", 2.514, 4.355, 8.839], ["Ti", 2.514, 7.258, 8.839], ["Ti", 7.543, 1.452, 8.839], ["Ti", -2.514, 4.355, 8.839], ["Ti", -4.19, 7.258, 6.5], ["Ti", 0.838, 1.452, 6.5], ["Ti", 0.838, 4.355, 6.5], ["Ti", 0.838, 7.258, 6.5], ["Ti", 5.867, 1.452, 6.5], ["Ti", 5.867, 4.355, 6.5], ["Ti", -1.676, 5.806, 6.5], ["Ti", 3.352, 0.0, 6.5], ["Ti", 3.352, 2.903, 6.5], ["Ti", 3.352, 5.806, 6.5], ["Ti", 8.381, 0.0, 6.5], ["Ti", -1.676, 2.903, 6.5], ["Si", 6.222, 2.486, 23.761], ["Si", 2.63, 3.73, 23.761], ["Si", -0.962, 4.974, 23.761], ["Si", 5.503, 6.218, 23.761], ["Si", 1.912, 7.463, 23.761], ["Si", 3.348, -0.003, 23.761], ["Si", -0.244, 1.242, 23.761], ["Co", 5.503, 0.412, 24.504], ["Co", 1.912, 1.656, 24.504], ["Co", -1.68, 2.9, 24.504], ["Co", 4.785, 4.145, 24.504], ["Co", 1.193, 5.389, 24.504], ["Co", -2.399, 6.633, 24.504], ["Co", 4.067, 7.877, 24.504], ["Si", 4.067, 2.071, 25.247], ["Si", 0.475, 3.315, 25.247], ["Si", 6.94, 4.559, 25.247], ["Si", 3.348, 5.804, 25.247], ["Si", -0.244, 7.048, 25.247], ["Si", -3.835, 8.292, 25.247], ["Si", 7.658, 0.827, 25.247], ["Si", -1.68, 2.9, 26.804], ["Si", 4.785, 4.145, 26.804], ["Si", 1.193, 5.389, 26.804], ["Si", -2.399, 6.633, 26.804], ["Si", 4.067, 7.877, 26.804], ["Si", 5.503, 0.412, 26.804], ["Si", 1.912, 1.656, 26.804], ["Co", 7.658, 0.827, 27.548], ["Co", 4.067, 2.071, 27.548], ["Co", 0.475, 3.315, 27.548], ["Co", 6.94, 4.559, 27.548], ["Co", 3.348, 5.804, 27.548], ["Co", -0.244, 7.048, 27.548], ["Co", -3.835, 8.292, 27.548], ["Si", 6.222, 2.486, 28.291], ["Si", 2.63, 3.73, 28.291], ["Si", -0.962, 4.974, 28.291], ["Si", 5.503, 6.218, 28.291], ["Si", 1.912, 7.463, 28.291], ["Si", 3.348, -0.003, 28.291], ["Si", -0.244, 1.242, 28.291], ["Ti", 5.743, 7.448, 15.67], ["Ti", -0.013, 1.218, 16.415], ["Ti", 1.102, 3.778, 15.835], ["Ti", 0.74, 7.058, 15.669], ["Ti", 6.093, 2.313, 16.415], ["Ti", 6.24, 4.874, 15.836], ["Ti", -1.042, 5.185, 16.416], ["Ti", 3.354, 0.002, 16.35], ["Ti", 3.579, 2.921, 15.67], ["Ti", 3.354, 5.808, 15.906], ["Ti", 7.751, 0.066, 15.835], ["Ti", -1.673, 2.903, 15.041], ["Ti", 9.863, 0.177, 13.581], ["Ti", 0.281, 2.886, 13.36], ["Ti", -0.054, 5.551, 13.58], ["Ti", 4.903, 0.271, 13.773], ["Ti", 5.279, 2.985, 13.581], ["Ti", 4.939, 5.737, 13.506], ["Ti", -2.217, 7.233, 13.774], ["Ti", 2.344, 1.209, 13.775], ["Ti", 2.5, 4.47, 13.506], ["Ti", 2.622, 7.216, 13.506], ["Ti", 7.388, 1.22, 13.359], ["Ti", -2.637, 4.606, 13.361], ["Ti", -4.113, 7.26, 11.393], ["Ti", 0.881, 1.423, 11.172], ["Ti", 0.854, 4.416, 11.13], ["Ti", 0.8, 7.325, 11.394], ["Ti", 5.819, 1.43, 11.172], ["Ti", 5.807, 4.338, 11.131], ["Ti", -1.671, 5.86, 11.173], ["Ti", 3.353, 0.001, 11.269], ["Ti", 3.316, 2.837, 11.393], ["Ti", 3.353, 5.807, 11.12], ["Ti", 3.398, 8.666, 11.13], ["Ti", -1.675, 2.905, 11.359], ["Si", 2.032, 1.823, 17.696], ["Si", -1.673, 2.906, 17.68], ["Si", 4.718, 4.138, 17.786], ["Si", 1.226, 5.463, 17.786], ["Si", -2.588, 6.656, 17.696], ["Si", 4.119, 7.826, 17.786], ["Si", 5.592, 0.238, 17.695], ["Co", -3.799, 8.412, 18.317], ["Co", 7.714, 0.822, 18.356], ["Co", 4.158, 1.994, 18.317], ["Co", 0.468, 3.368, 18.357], ["Co", 6.914, 4.528, 18.356], ["Co", 3.355, 5.809, 18.496], ["Co", -0.35, 7.021, 18.317], ["Si", -0.225, 1.286, 19.2], ["Si", 6.258, 2.461, 19.2], ["Si", 2.649, 3.713, 19.201], ["Si", -0.994, 4.968, 19.201], ["Si", 5.524, 6.245, 19.2], ["Si", 1.894, 7.469, 19.2], ["Si", 3.356, 0.002, 19.2], ["Si", 4.086, 2.06, 20.676], ["Si", 0.476, 3.326, 20.699], ["Si", 6.942, 4.557, 20.698], ["Si", 3.353, 5.808, 20.787], ["Si", -0.259, 7.047, 20.676], ["Si", -3.824, 8.317, 20.676], ["Si", 7.671, 0.831, 20.698], ["Co", 3.353, 0.002, 21.456], ["Co", -0.235, 1.246, 21.457], ["Co", 6.225, 2.486, 21.457], ["Co", 2.642, 3.716, 21.454], ["Co", -0.96, 4.982, 21.457], ["Co", 5.52, 6.238, 21.454], ["Co", 1.897, 7.47, 21.454], ["Si", 1.916, 1.654, 22.2], ["Si", -1.677, 2.904, 22.205], ["Si", 4.796, 4.152, 22.2], ["Si", 1.196, 5.386, 22.2], ["Si", -2.389, 6.642, 22.199], ["Si", 4.063, 7.886, 22.2], ["Si", 5.5, 0.419, 22.199]]}, "run_times": ["r²SCAN relaxation of a bulk crystal, in our DFT code (2 atoms): 6 s on 16 vCPUs (AMD EPYC).", "r²SCAN relaxation of a bulk crystal, in our DFT code (3 atoms): 5 s on 8 vCPUs (AMD EPYC).", "r²SCAN relaxation of the bulk crystals on their common plane lattice, in our DFT code (3 atoms): 31 s on 16 vCPUs (AMD EPYC 9755).", "search for the stack's forms with the learned potentials PET-MAD-XS and PET-MAD, 2 runs (142 atoms): 836 to 865 s each on 16 vCPUs (AMD EPYC).", "r²SCAN relaxation of the stack, in our DFT code, 8 runs (141 to 144 atoms): 25 to 104 s each on one H100.", "r²SCAN single point of a strained bulk crystal, in our DFT code (2 atoms): 47 s on 16 vCPUs (AMD EPYC 9755).", "r²SCAN single point, in our DFT code, 4 runs (142 to 144 atoms): 236 to 330 s each on one H100.", "r²SCAN relaxation of one of the parted halves, in our DFT code, 3 runs (60 to 84 atoms): 154 to 826 s each on 16 vCPUs (AMD EPYC 9755, Intel Xeon 6975P-C).", "r²SCAN single point, in our DFT code, 3 runs (60 to 84 atoms): 1,886 to 7,005 s each on 16 vCPUs (AMD EPYC, Intel Xeon).", "PBEsol relaxation of a bulk crystal, in our DFT code (2 atoms): 6 s on 16 vCPUs (AMD EPYC).", "PBEsol relaxation of a bulk crystal, in our DFT code (3 atoms): 8 s on 8 vCPUs (AMD EPYC).", "PBEsol single point, in our DFT code, 2 runs (60 to 84 atoms): 589 to 813 s each on 16 vCPUs (Intel Xeon, Intel Xeon 6975P-C).", "RPBE relaxation of a bulk crystal, in our DFT code (2 atoms): 7 s on 16 vCPUs (Intel Xeon 6975P-C).", "RPBE relaxation of a bulk crystal, in our DFT code (3 atoms): 11 s on 8 vCPUs (AMD EPYC).", "RPBE single point, in our DFT code, 2 runs (60 to 84 atoms): 464 to 623 s each on 16 vCPUs (Intel Xeon 6975P-C).", "PBEsol single point, in our DFT code (144 atoms): 47 s on one H100.", "RPBE single point, in our DFT code (144 atoms): 41 s on one H100.", "r²SCAN transmission in our DFT code, 3 runs (265 to 267 atoms): 142 to 351 s each on one H100.", "PBEsol transmission in our DFT code (267 atoms): 265 s on one H100.", "LDA transmission in our DFT code (267 atoms): 349 s on one H100."]}